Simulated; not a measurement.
{"formula": "Ba2Au12Al7", "space_group": "P-6", "property": "electric field gradients and quadrupole couplings", "method": {"name": "r²SCAN", "program": "dft", "known_error": "These runs use's own PAW data, which differ from the ground state's."}, "notes": ["The gradients are for atoms at rest. Vzz is the tensor's principal value of largest size. A coupling is the size of eQVzz/h, for the isotope's tabulated quadrupole moment Q (Stone, IAEA, INDC(NDS)-0833, 2021). A site's number counts its element's sites in the structure's order.", "Spin–orbit coupling is left out, which can move the gradients at and beside Au. In our tests it moved some heavy elements' by next to nothing, and Bi's in Bi₂Se₃ by over half."], "caution": "Some of these results are doubtful; see the notes after them.", "structure": {"cell": {"a": 10.3, "c": 4.426}, "sites": [["Ba", "1a", 0, 0, 0], ["Ba", "1d", "1/3", "2/3", 0.5], ["Au", "3j", 0.1585, 0.3888, 0], ["Au", "3j", 0.3745, 0.1765, 0], ["Au", "3k", 0.0202, 0.7613, 0.5], ["Au", "3k", 0.5626, 0.4268, 0.5], ["Al", "1e", "2/3", "1/3", 0], ["Al", "3j", 0.0197, 0.5505, 0], ["Al", "3k", 0.2854, 0.0118, 0.5]], "relaxed_in": "r²SCAN", "starting_structure": "a calculated one from the Alexandria database"}, "values": {"sites": {"Ba1": {"Vzz_1e21_V_per_m2": 5.47, "asymmetry": 0.0, "isotope": "137Ba", "quadrupole_coupling_size_MHz": 31.2, "highest_NQR_line_MHz": 15.6}, "Ba2": {"Vzz_1e21_V_per_m2": -6.72, "asymmetry": 0.0, "isotope": "137Ba", "quadrupole_coupling_size_MHz": 38.3, "highest_NQR_line_MHz": 19.2}, "Au1": {"Vzz_1e21_V_per_m2": 8.42, "asymmetry": 0.5, "Vzz_axis": "at right angles to c", "isotope": "197Au", "quadrupole_coupling_size_MHz": 111, "highest_NQR_line_MHz": 58.0}, "Au2": {"Vzz_1e21_V_per_m2": 6.59, "asymmetry": 0.53, "Vzz_axis": "at right angles to c", "isotope": "197Au", "quadrupole_coupling_size_MHz": 87.2, "highest_NQR_line_MHz": 45.5}, "Au3": {"Vzz_1e21_V_per_m2": -14.4, "asymmetry": 0.6, "Vzz_axis": "at right angles to c", "isotope": "197Au", "quadrupole_coupling_size_MHz": 190, "highest_NQR_line_MHz": 100}, "Au4": {"Vzz_1e21_V_per_m2": 8.79, "asymmetry": 0.97, "isotope": "197Au", "quadrupole_coupling_size_MHz": 116, "highest_NQR_line_MHz": 66.7}, "Al1": {"Vzz_1e21_V_per_m2": 0.13, "asymmetry": 0.0, "isotope": "27Al", "quadrupole_coupling_size_MHz": 0.467, "highest_NQR_line_MHz": 0.14}, "Al2": {"Vzz_1e21_V_per_m2": -1.16, "asymmetry": 0.81, "isotope": "27Al", "quadrupole_coupling_size_MHz": 4.1, "highest_NQR_line_MHz": 1.12}, "Al3": {"Vzz_1e21_V_per_m2": 1.49, "asymmetry": 0.5, "isotope": "27Al", "quadrupole_coupling_size_MHz": 5.29, "highest_NQR_line_MHz": 1.52}}}, "ground_state": {"method": "r²SCAN", "program": "dft", "energy_above_hull_meV_per_atom": 83, "magnetic_order": "none"}, "notes_on_the_results": {"notes": ["At Au2, a coarser mesh of k-points changes the gradient by 6%.", "At Au4, a coarser mesh of k-points changes the gradient by 7%.", "By Löwdin's projections in the DFT code, Au1's d orbitals hold 9.63 electrons, and dxy + dx²−y² − (dxz + dyz)/2 − dz² is −0.03, with z along the axis of Vzz; Au3's d orbitals hold 9.67 electrons, and dxy + dx²−y² − (dxz + dyz)/2 − dz² is +0.03, with z along the axis of Vzz; Au4's d orbitals hold 9.63 electrons, and dxy + dx²−y² − (dxz + dyz)/2 − dz² is −0.03, with z along the axis of Vzz. These counts move charge from anions to cations, so they compare only between sites with like neighbours, and to about 0.03 electron. A positive imbalance makes Vzz more positive, but uneven p orbitals, which aren't counted, often outweigh it.", "The gradient at Au1, Au2, Au3 and Au4 is less sure than the known error says. Those of linear gold(I) were 11 to 38% too small, and those of square-planar gold(III) up to 1.9 mm/s off, most of all where the measured one is near zero.", "At Ba1, Ba2, Al1, Al2 and Al3, a coarser mesh of k-points may change the gradient by up to a quarter, or by 0.04 × 10²¹ V/m² where it is small.", "Where the asymmetry is near 1, Vzz's sign and axis say little."]}, "run_times": {"this_property": ["r²SCAN single point with electric field gradients (21 atoms, 735 k-points): 3.8 min on 4 vCPUs (Intel Xeon).", "r²SCAN single point with electric field gradients on a coarser k-mesh as a check (21 atoms, 275 k-points): 81 s on 4 vCPUs (Intel Xeon).", "r²SCAN single point (21 atoms, 275 k-points): 41 s on 16 vCPUs (Intel Xeon).", "Together these used 32 vCPU-minutes."]}}